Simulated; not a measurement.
{"formula": "K3Y3NpSe8", "space_group": "R-3m", "property": "a calculation that gave no result", "of": {"calculation": "an absorption spectrum", "settings": {"gap": "HSE06", "wavelength": 589, "thickness": 500}}, "method": {"name": "an absorption spectrum, for the crystal as relaxed in r²SCAN+rVV10", "program": "dft"}, "notes": ["The remaining notes are on the crystal's structure and ground state.", "A partly filled 5f shell has several states in r²SCAN, and a calculation can end in one that is up to 0.1 eV per atom above the lowest, with another gap and another ranking of the magnetic orders.", "The ground state's moments on neptunium are the spins alone, without the orbital moments that spin–orbit coupling brings. The real moments on neptunium, and their order, may be quite different, or they may vanish.", "With moments on an open 5f shell, the gap in r²SCAN+rVV10 was typically one to two thirds of HSE06's in our tests, both without spin–orbit coupling, which may narrow them.", "With spin–orbit coupling a gap in r²SCAN+rVV10 is usually too narrow, so it needn't be nearer the real one than the gap without.", "r²SCAN+rVV10 can choose the wrong magnetic order, or give one to a crystal that really has none."], "caution": "The crystal's structure or ground state is in some doubt; see the notes after the results.", "structure": {"cell": {"a": 8.305, "c": 22.913}, "sites": [["K", "9d", 0.5, 0, 0.5], ["Y", "9e", 0.5, 0, 0], ["Np", "3a", 0, 0, 0], ["Se", "6c", 0, 0, 0.2643], ["Se", "18h", 0.1652, 0.8348, 0.0681]], "relaxed_in": "r²SCAN+rVV10", "starting_structure": "a calculated one from the Alexandria database"}, "ground_state": {"method": "r²SCAN+rVV10", "program": "dft", "energy_above_hull_meV_per_atom": 17, "magnetic_order": "antiferromagnetic"}, "notes_on_the_results": {"notes": ["The electrons settled in another state when the spectrum was calculated.", "The remaining notes are on the crystal's structure and ground state.", "The ground state's band edges weren't searched for again with spin–orbit coupling, so its gap with that may be too wide."]}, "run_times": {"this_calculation": ["r²SCAN+rVV10 single point with independent-particle optics (30 atoms, 48 k-points, 1 k-point for the optics, 111 empty bands, spin-polarised): 6.9 min on 16 vCPUs (Intel Xeon)."]}}